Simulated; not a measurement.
{"formula": "Ba3Zn2Si4", "space_group": "C2/m", "property": "orbital make-up of the electronic states", "method": {"name": "r²SCAN, with Löwdin's projections of the states", "program": "our DFT code", "known_error": "In our tests on 61 crystals, our DFT code and VASP agreed within 0.05 eV on a centre and 1 point on a share nine times in ten, but another choice of orbitals often changes a share by 10 to 60% of itself, and typically moves a centre by 0.1 eV, or by 0.3 for an early metal's d and 0.7 for a metal's p."}, "notes": ["Our DFT code projects the states on free atoms' orbitals, made orthogonal by Löwdin's method, and our own script averages over energy, so counts and shares are approximate.", "A shell's centre is the mean energy of the middle 80% of its filled states, over all its element's atoms, and its marks are the means around their 10% and 90% points. Its count includes its share of the bonds, so a formally empty shell has one too.", "In our tests against measurement (in arXiv:1505.05245 and arXiv:2007.11150), r²SCAN put the d states of Zn and Cd 1.6 to 3.2 eV too high.", "Energies are from the Fermi level, and states are counted down to −17 eV. A shell may have gaps between its marks, so its centre is a mean and needn't be a level. Weight in a distant band can pull a mark far out, and the centre too.", "Densities of states are of both spins, and are converged to about 5%, except beside narrow peaks and in dips. Those at the Fermi level are averaged over about 0.1 eV, so beside a steep edge they take in its tail.", "The rest of the states lies in shells that aren't named, such as most elements' outer s, or in no orbital, as between the atoms. Most metals' empty p shells aren't projected on, so their neighbours' counts and shares take in part of that weight.", "The empty d shell of Ba is projected on for the shares, and not for the counts.", "The d shell of Ba is wide enough to take in part of the neighbours' states, so its weight at the Fermi level can be too high.", "These states are calculated without spin–orbit coupling, which would split Ba 5p."], "values": {"filled_shells": {"Ba 5p": {"electrons_per_atom": 6.0, "centre_eV": -13.7, "lower_mark_eV": -14.0, "upper_mark_eV": -13.1}, "Zn 3d": {"electrons_per_atom": 10.0, "centre_eV": -7.54, "lower_mark_eV": -7.9, "upper_mark_eV": -7.2}, "Si 3p": {"electrons_per_atom": 3.7, "centre_eV": -2.46, "lower_mark_eV": -6.6, "upper_mark_eV": -0.7}}, "states_at_the_fermi_level_per_eV_per_atom": 0.24, "mean_states_per_eV_per_atom_in_ranges_from_the_fermi_level": {"−1.5 to 0 eV": 0.44, "−0.3 to 0 eV": 0.22, "0 to 0.3 eV": 0.31, "0 to 1.5 eV": 0.37}, "shares_at_the_fermi_level_percent": {"Ba 5d": 59, "Si 3p": 27, "the rest": 14}, "states_at_the_fermi_level_per_eV_per_atom_of_its_element": {"Ba 5d": 0.42, "Zn 3d": 0.005, "Si 3p": 0.15}}, "structure": {"cell": {"a": 12.451, "b": 4.256, "c": 8.908, "beta": 91.23}, "sites": [["Ba", "2a", 0, 0, 0], ["Ba", "4i", 0.338, 0, 0.3292], ["Zn", "4i", 0.388, 0, 0.7156], ["Si", "4i", 0.0575, 0, 0.3915], ["Si", "4i", 0.2809, 0, 0.943]], "relaxed_in": "r²SCAN", "starting_structure": "a calculated one from the Alexandria database"}, "ground_state": {"method": "r²SCAN", "program": "our DFT code", "energy_above_hull_meV_per_atom": 0, "magnetic_order": "none"}, "notes_on_the_results": {"notes": ["Within 1.5 eV of the Fermi level the density of states, per eV and atom and averaged over about 0.1 eV, is highest (0.62) at −0.45 eV. Within 1.5 eV of the Fermi level it is lowest (0.20) at −0.10 eV."]}, "run_times": {"this_property": ["Our DFT code, r²SCAN single point with density of states, 2 runs (9 atoms, 324 k-points, 2,048-point k-mesh for the density of states): 45 to 52 s each on 16 vCPUs (AMD EPYC).", "Of these, the runs added for the analysis of the shells (methods run: r²SCAN) used 14 vCPU-minutes.", "Of these, the runs added for the analysis of the Fermi level (methods run: r²SCAN) used 12 vCPU-minutes.", "A calculation may also rest on runs that weren't added for it."]}}